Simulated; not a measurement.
{"formula": "AsSeCl", "space_group": "P2_1/c", "property": "refractive index and optical absorption", "method": {"name": "r²SCAN+rVV10 by independent particles, moved to HSE06's gap, without excitons, local fields, phonons or spin–orbit coupling", "program": "dft", "known_error": "In our tests on 54 crystals with direct gaps over 1.2 eV, it missed the refractive index measured below the gap by 3% on average, while Abbe numbers were about a quarter too high, and absorption near the edge was often only half the measured."}, "notes": ["Local fields would lower the index and the absorption most for light polarised perpendicular to its chains.", "The onsets share the error of HSE06's gap. In our tests on 150 semiconductors to which it gave 1 to 4 eV, HSE06 missed the measured gap by 0.3 eV on average, and was up to about 1 eV too narrow in ionic ones.", "Coordinates of k are in the reciprocal axes of the conventional cell.", "The remaining notes are on the crystal's structure and ground state.", "The gap in r²SCAN+rVV10 is typically 20 to 30% too narrow, by our tests."], "caution": "The crystal's structure or ground state is in some doubt; see the notes after the results.", "values": {"refractive_index_at_long_wavelengths": 2.57, "electronic_permittivity": 6.62, "refractive_index_at_589_nm": 2.8, "refractive_index_at_589_nm_by_polarisation": {"at 5° from a": 2.58, "nearly perpendicular to the ab plane": 2.82, "along b": 2.99}, "birefringence_at_long_wavelengths": 0.24, "birefringence_at_589_nm": 0.403, "abbe_number": null, "onset_of_direct_absorption_at_1_per_μm_eV": 2.35, "onset_above_band_gap_eV": 0.39, "onset_of_direct_absorption_at_10_per_μm_eV": 3.26, "direct_absorption_at_589_nm_per_μm": 0, "efficiency_of_an_ideal_solar_cell_0.5_μm_thick_by_direct_absorption_percent": 11.8}, "structure": {"cell": {"a": 8.346, "b": 4.036, "c": 12.737, "beta": 133.5}, "sites": [["As", "4e", 0.0158, 0.3434, 0.3748], ["Se", "4e", 0.2339, 0.0579, 0.8173], ["Cl", "4e", 0.2892, 0.49, 0.0689]], "relaxed_in": "r²SCAN+rVV10", "starting_structure": "a calculated one, made by putting other elements into a structure from the Materials Project or the Crystallography Open Database and relaxing it with the learned potential PET-OMat"}, "ground_state": {"method": "r²SCAN+rVV10", "program": "dft", "energy_above_hull_meV_per_atom": 17, "magnetic_order": "none"}, "notes_on_the_results": {"notes": ["Every transition is moved up by 0.54 eV, which makes the least direct gap 2.30 eV, as in HSE06. The band gap in HSE06 is 1.95 eV, and without phonons nothing is absorbed between the two.", "The transition across r²SCAN+rVV10's least direct gap, at a point near k = (0.36, 0, −0.08), is weak: its Kane energy 2|p|²/m is 0.33 eV, as a mean over polarisations. The first transition at that point whose mean Kane energy is 1 eV or more lies 1.24 eV higher.", "Some polarisation reaches 1 per μm at 2.30 eV, and at 2.72 eV all of them do, a spread of 0.42 eV. The first polarisation lies along b and the last at 24° from a, 90° apart.", "Up to 9 eV, the mean ε₂, smoothed by 0.1 eV, has a peak of 13 at 5.6 eV.", "The mean index rises by 0.2202 from 656 to 486 nm, for an Abbe number of 8.2, which doesn't count, since the crystal absorbs at or near those wavelengths.", "Sunlight (AM1.5G) offers 15.7 mA/cm² above the band gap of 1.95 eV, of which a film 500 nm thick on a mirror, with no reflection at its front, absorbs 7.8 by direct transitions. With only the radiative loss of a perfect absorber with that gap, a film's efficiency would be 11.8%. With so indirect a gap a real film also absorbs with a phonon's help, as silicon does, and could be far more efficient.", "The remaining notes are on the crystal's structure and ground state.", "The crystal's relaxation moved far from the starting structure.", "Learned potentials relaxed some other structures of this formula and put them higher, and DFT didn't calculate them, so one may still be lower."]}, "run_times": {"this_property": ["HSE06 single point with band energies (12 atoms, 72 k-points, bands at 4 k-points): 21 s on 16 vCPUs (AMD EPYC).", "r²SCAN+rVV10 single point with independent-particle optics (12 atoms, 60 k-points, 30-point k-mesh for the optics, 133 bands, k·p interpolation between the k-points): 70 s on 4 vCPUs (Intel Xeon).", "r²SCAN+rVV10 single point with independent-particle optics (12 atoms, 60 k-points, 1 k-point for the optics, 22 empty bands): 45 s on 4 vCPUs (Intel Xeon).", "Together these used 13 vCPU-minutes."]}}